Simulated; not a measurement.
{"formula": "SrMg2ZnGa", "space_group": "I4mm", "property": "electric field gradients and quadrupole couplings", "method": {"name": "r²SCAN", "program": "dft", "known_error": "In our tests on 74 crystals, 83 quadrupole couplings of various elements lay typically 10% from the measured ones, and within 25% four times in five, though small ones can be far off."}, "notes": ["The gradients are for atoms at rest. Vzz is the tensor's principal value of largest size. A coupling is the size of eQVzz/h, for the isotope's tabulated quadrupole moment Q (Stone, IAEA, INDC(NDS)-0833, 2021)."], "caution": "Some of these results are doubtful; see the notes after them.", "values": {"sites": {"Sr": {"Vzz_1e21_V_per_m2": 3.47, "asymmetry": 0.0, "isotope": "87Sr", "quadrupole_coupling_size_MHz": 25.6, "highest_NQR_line_MHz": 4.27}, "Mg": {"Vzz_1e21_V_per_m2": 0.37, "asymmetry": 0.53, "isotope": "25Mg", "quadrupole_coupling_size_MHz": 1.78, "highest_NQR_line_MHz": 0.507}, "Zn": {"Vzz_1e21_V_per_m2": -2.27, "asymmetry": 0.0, "isotope": "67Zn", "quadrupole_coupling_size_MHz": 6.7, "highest_NQR_line_MHz": 2.01}, "Ga": {"Vzz_1e21_V_per_m2": 0.93, "asymmetry": 0.0, "Vzz_axis": "along c (towards a neighbouring Zn)", "isotope": "69Ga", "quadrupole_coupling_size_MHz": 3.84, "highest_NQR_line_MHz": 1.92}}}, "structure": {"cell": {"a": 4.543, "c": 11.67}, "sites": [["Sr", "2a", 0, 0, 0], ["Mg", "4b", 0, 0.5, 0.2465], ["Zn", "2a", 0, 0, 0.3915], ["Ga", "2a", 0, 0, 0.6062]], "relaxed_in": "r²SCAN", "starting_structure": "a calculated one from the Open Quantum Materials Database"}, "ground_state": {"method": "r²SCAN", "program": "dft", "energy_above_hull_meV_per_atom": 9, "magnetic_order": "none"}, "notes_on_the_results": {"notes": ["At Ga, a coarser mesh of k-points changes the gradient by 11%.", "By Löwdin's projections, Ga's p orbital along the axis of Vzz holds 1.09 electrons, and the two across it 1.11 each on average. These counts move charge from anions to cations, so they compare only between sites with like neighbours, and to about 0.03 electron. In our tests an imbalance of under 0.2 electron followed the gradient poorly.", "At Sr, Mg and Zn, a coarser mesh of k-points may change the gradient by up to a quarter, or by 0.04 × 10²¹ V/m² where it is small."]}, "run_times": {"this_property": ["r²SCAN single point with electric field gradients (5 atoms, 3,888 k-points): 15 s on 16 vCPUs (AMD EPYC).", "r²SCAN single point with electric field gradients (5 atoms, 1,600 k-points): 23 s on 4 vCPUs (AMD EPYC).", "r²SCAN single point (5 atoms, 864 k-points): 21 s on 4 vCPUs (AMD EPYC).", "Together these used 6.9 vCPU-minutes."]}}